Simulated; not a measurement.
{"material": "amorphous SiO₂/largely crystalline HfO₂ with an oxide layer of 50% Ho and 50% Lu", "family": "dipole layers between amorphous silica and largely crystalline hafnia", "design": {"dopant": "Lu", "codopant": "Ho", "share": 50}, "added_cations_1e14_per_cm2": {"Ho": 3.63, "Lu": 3.63}, "method": "Learned potentials made this structure. NEP89 quenched the two films, and PET-MAD relaxed them, and then, with every mass set to 25 u, melted the middle of the stack at 5000 K, held it at 3200 K for 4.5 ps, cooled it to 1400 K in 9 ps and then to 100 K, and relaxed it. r²SCAN in our DFT code at 500 eV (PAW, Γ point, dipole correction) then relaxed it for up to 12 steps, towards 0.12 eV/Å. Atoms tagged 0 stayed where the potentials put them, and those tagged 2 moved as one body. The undoped stacks' and crystalline oxides' values were calculated beforehand in our DFT code, with the same PAW files. A threshold shift is the vacuum step of a blank, which is the same stack with a layer of HfO₂, less this stack's. The learned potential is poor for open 4f shells, so it melted Y in place of Ho, and only the DFT relaxation tells the two apart. There Ho is trivalent, with its 4f electrons held in the core, so their levels are left out of the gap.", "check_against_measurements": "This method missed its check: for six elements, differences between mean shifts were 0.32 V off, where 0.25 was allowed and predicting no change gives 0.44. That supports a large change's direction, and not its size. The other quantities are unchecked. No measured shift was compared for Ho. No measured shift was compared for Lu.", "limits": "There is no silicon channel, gate metal or fixed charge, and the layer was put at the interface by hand. The potentials have no explicit long-range electrostatics. PET-MAD's energies favour large dipoles more than r²SCAN's do, so it probably exaggerates differences between layers. The slab's free faces can set its gap. The melt's height is fixed by an assumed volume for each oxide, which the added thickness mostly repeats.", "note": "This is one small glass. Its step scatters from glass to glass by 0.6 to 1.2 V, depending on the layer, so only the mean of many is a prediction. A state's shares are as our DFT code divides it among the atoms, and another division would give other shares.", "caution": "Some of these results are doubtful; see the notes after them.", "zero_of_the_shifts": "The blank only adds HfO₂ to HfO₂, which should shift nothing, yet its vacuum step lies 0.26 ± 0.05 V from that of the stack with no layer, for an unknown cause. So the zero of these shifts is unsure by about that much, and those from the blank were mostly more negative than the measured ones. This layer's mean shift is negative from the blank and positive from the stack with no layer, so the calculation doesn't show which way it moves a threshold.", "threshold_shift_of_all_cells_V": {"mean": -0.219, "standard_error": 0.072, "cells": 128, "mean_from_the_stack_with_no_layer": 0.046}, "r2SCAN": {"vacuum_step_hafnia_less_silica_eV": -2.308, "slab_gap_eV": 3.481, "highest_filled_state_shares": {"Si": 0.01, "O": 0.93, "Hf": 0.02, "Lu": 0.03, "Ho": 0.01}, "lowest_empty_state_shares": {"Si": 0.0, "O": 0.4, "Hf": 0.6, "Lu": 0.0, "Ho": 0.0}, "threshold_shift_V": 0.936, "largest_force_left_eV_per_angstrom": 0.054, "dopants": {"Ho": {"effective_coordination_number": 5.37, "oxygen_bond_angstrom": 2.237, "share_of_its_oxygens_on_Si": 0.55, "share_of_its_oxygens_on_Hf": 0.5}, "Lu": {"effective_coordination_number": 5.41, "oxygen_bond_angstrom": 2.226, "share_of_its_oxygens_on_Si": 0.5, "share_of_its_oxygens_on_Hf": 0.5}}, "Si_O_Si_bridges": 39, "oxygens_on_one_Si": 18, "O_O_bonds": 0}, "structure_from_the_learned_potentials": {"cell_angstrom": [10.5, 10.5, 29.0], "elements": "Si Si Si O Si O Si O O O O Si Si Si Si O O Si O Si Si O O Si O Si O O Si O O Si O Si O Si Si O Si Si Si O O O O O O O O Si O O O O Si O O O O O O O O O O O O O O O O O O Hf Hf O O O O O O O O O Hf O O O O O O O O Hf O O O Hf O Hf O O Hf O Hf Hf Hf O O O Hf O O Hf Hf O O Hf O O Hf Hf O O O Hf Hf O O Hf Hf O Hf O O O O Hf Hf O O Hf O O O Lu O O Lu O Lu Lu Ho O O O Ho Ho O Ho O O O O", "tags": "10111100011101110101110110100110100001000111000001010100100100000101011121111211211122212221211122121122112222222211222211212111121121211212122111111111111111111111", "positions_angstrom": [[0.586, 7.57, 14.921], [4.583, 10.281, 6.151], [4.532, 6.404, 10.55], [0.782, 1.462, 10.634], [9.424, 3.628, 16.309], [8.126, 3.854, 10.164], [7.96, 3.932, 8.537], [3.571, 0.845, 5.393], [2.392, 4.998, 7.655], [1.236, 6.11, 14.518], [5.802, 6.91, 9.665], [8.164, 7.5, 15.813], [2.43, 1.911, 5.91], [2.341, 1.48, 11.104], [4.681, 3.2, 10.449], [3.102, 0.64, 9.932], [4.439, 0.126, 7.754], [1.314, 4.508, 14.822], [9.932, 1.533, 7.41], [7.392, 3.434, 11.559], [10.27, 0.151, 10.441], [4.518, 7.329, 11.846], [4.771, 2.489, 8.932], [3.16, 0.68, 13.959], [3.216, 2.845, 11.115], [3.667, 1.329, 8.556], [3.163, 6.477, 9.714], [2.744, 3.464, 5.482], [8.448, 7.494, 6.708], [6.522, 9.422, 12.951], [7.772, 7.198, 14.273], [3.612, 7.319, 6.438], [9.781, 7.456, 15.982], [7.721, 10.218, 5.97], [0.664, 5.128, 5.789], [2.115, 6.365, 8.487], [6.062, 6.389, 8.177], [5.967, 2.565, 11.272], [2.249, 4.91, 6.03], [8.604, 1.15, 8.263], [9.87, 1.815, 5.806], [0.648, 3.496, 13.799], [0.314, 9.379, 9.6], [9.833, 10.34, 11.947], [9.361, 3.34, 5.468], [0.924, 1.578, 5.341], [7.606, 2.42, 8.078], [9.434, 7.773, 7.986], [8.337, 8.736, 5.668], [10.12, 7.843, 9.456], [4.711, 6.505, 7.316], [4.812, 4.78, 10.635], [7.852, 10.403, 7.582], [9.444, 3.576, 17.951], [9.651, 4.77, 6.212], [9.295, 4.494, 7.784], [0.72, 6.638, 9.267], [6.132, 10.405, 5.624], [3.072, 6.178, 5.382], [9.168, 7.722, 10.739], [4.128, 8.732, 5.852], [7.008, 7.414, 7.402], [8.808, 6.131, 5.878], [6.715, 4.896, 8.166], [2.352, 7.602, 7.448], [7.251, 6.62, 16.874], [8.712, 0.802, 5.226], [8.276, 4.327, 15.533], [2.51, 1.845, 7.537], [8.949, 0.816, 9.773], [7.643, 8.993, 16.209], [8.181, 2.297, 12.447], [8.669, 1.529, 23.7], [3.345, 6.69, 19.547], [5.961, 8.667, 17.518], [9.692, 1.574, 20.025], [4.282, 1.485, 20.112], [8.639, 3.28, 21.746], [2.118, 5.036, 20.032], [0.427, 4.35, 16.263], [0.984, 8.515, 23.774], [4.575, 8.398, 20.157], [7.434, 5.29, 19.501], [4.668, 4.862, 19.702], [4.793, 5.018, 22.23], [8.672, 8.522, 23.71], [8.636, 10.269, 21.754], [2.126, 8.275, 19.579], [5.913, 3.271, 21.934], [3.423, 1.522, 23.712], [8.642, 6.78, 21.744], [1.606, 3.042, 18.517], [0.669, 6.774, 21.945], [3.259, 3.334, 19.6], [3.535, 9.636, 13.753], [9.861, 4.851, 20.157], [3.425, 8.513, 23.7], [7.383, 6.771, 23.326], [2.839, 4.294, 15.307], [10.049, 5.026, 22.231], [4.982, 8.427, 15.798], [0.032, 8.33, 13.667], [7.378, 3.275, 23.326], [3.39, 6.751, 21.752], [8.6, 10.401, 19.548], [3.342, 9.951, 19.656], [10.049, 8.521, 22.243], [3.384, 10.274, 21.755], [3.384, 3.262, 21.746], [3.423, 5.009, 23.706], [10.05, 1.523, 22.238], [0.982, 1.524, 23.768], [0.98, 5.023, 23.764], [7.38, 10.273, 23.334], [6.057, 5.154, 18.007], [4.746, 6.412, 14.27], [0.661, 3.273, 21.948], [2.134, 10.269, 23.344], [6.234, 8.519, 23.758], [0.662, 10.27, 21.96], [8.352, 3.272, 19.677], [8.616, 6.927, 19.662], [6.228, 5.022, 23.756], [2.148, 1.019, 12.67], [8.67, 5.03, 23.697], [0.692, 4.941, 18.547], [4.967, 8.287, 13.558], [6.558, 1.476, 15.61], [7.165, 1.507, 20.082], [2.132, 6.765, 23.337], [8.227, 0.497, 16.152], [10.064, 6.652, 18.36], [4.792, 1.523, 22.236], [9.762, 10.422, 17.653], [6.23, 1.528, 23.759], [1.933, 10.478, 18.361], [9.787, 8.719, 20.067], [4.801, 8.517, 22.234], [5.773, 1.483, 18.612], [5.908, 10.272, 21.95], [2.229, 6.179, 17.817], [2.133, 3.269, 23.335], [5.915, 6.767, 21.935], [4.803, 6.886, 17.975], [4.733, 10.173, 18.177], [6.614, 0.996, 13.425], [5.361, 4.606, 16.213], [4.506, 1.61, 13.848], [4.296, 2.802, 15.732], [7.198, 0.189, 17.956], [3.535, 6.633, 16.004], [8.74, 8.585, 12.617], [0.685, 8.538, 17.95], [7.386, 8.39, 19.108], [6.788, 3.222, 18.243], [1.723, 8.179, 15.923], [1.053, 1.431, 17.178], [6.636, 5.304, 14.441], [4.19, 2.641, 17.86], [10.093, 1.623, 13.294], [8.588, 0.221, 14.224], [9.681, 2.05, 15.848], [7.051, 4.66, 12.495], [2.443, 1.209, 15.348]]}, "structure_after_r2SCAN": {"cell_angstrom": [10.5, 10.5, 29.0], "elements": "Si Si Si O Si O Si O O O O Si Si Si Si O O Si O Si Si O O Si O Si O O Si O O Si O Si O Si Si O Si Si Si O O O O O O O O Si O O O O Si O O O O O O O O O O O O O O O O O O Hf Hf O O O O O O O O O Hf O O O O O O O O Hf O O O Hf O Hf O O Hf O Hf Hf Hf O O O Hf O O Hf Hf O O Hf O O Hf Hf O O O Hf Hf O O Hf Hf O Hf O O O O Hf Hf O O Hf O O O Lu O O Lu O Lu Lu Ho O O O Ho Ho O Ho O O O O", "tags": "10111100011101110101110110100110100001000111000001010100100100000101011121111211211122212221211122121122112222222211222211212111121121211212122111111111111111111111", "positions_angstrom": [[0.979, 7.218, 14.766], [4.583, 10.281, 6.151], [4.529, 6.317, 10.542], [0.855, 1.405, 10.746], [9.845, 3.159, 16.141], [8.214, 3.767, 10.141], [7.96, 3.932, 8.537], [3.571, 0.845, 5.393], [2.392, 4.998, 7.655], [1.305, 5.737, 14.173], [5.788, 6.874, 9.675], [8.641, 7.087, 15.724], [2.43, 1.911, 5.91], [2.443, 1.376, 11.15], [4.749, 3.13, 10.47], [3.124, 0.59, 9.907], [4.439, 0.126, 7.754], [1.603, 4.199, 14.584], [9.932, 1.533, 7.41], [7.515, 3.22, 11.504], [10.359, 0.093, 10.376], [4.47, 7.215, 11.852], [4.771, 2.489, 8.932], [3.378, 0.403, 13.922], [3.335, 2.723, 11.218], [3.667, 1.329, 8.556], [3.165, 6.411, 9.711], [2.744, 3.464, 5.482], [8.448, 7.494, 6.708], [6.736, 9.09, 12.942], [8.325, 6.771, 14.18], [3.612, 7.319, 6.438], [10.247, 7.134, 15.936], [7.721, 10.218, 5.97], [0.664, 5.128, 5.789], [2.115, 6.365, 8.487], [6.062, 6.389, 8.177], [6.064, 2.445, 11.195], [2.249, 4.91, 6.03], [8.604, 1.15, 8.263], [9.87, 1.815, 5.806], [0.965, 3.134, 13.602], [0.385, 9.348, 9.499], [9.989, 10.156, 11.863], [9.361, 3.34, 5.468], [0.924, 1.578, 5.341], [7.606, 2.42, 8.078], [9.434, 7.773, 7.986], [8.337, 8.736, 5.668], [10.164, 7.824, 9.418], [4.711, 6.505, 7.316], [4.848, 4.708, 10.659], [7.852, 10.403, 7.582], [9.979, 2.97, 17.775], [9.651, 4.77, 6.212], [9.295, 4.494, 7.784], [0.722, 6.599, 9.249], [6.132, 10.405, 5.624], [3.072, 6.178, 5.382], [9.263, 7.662, 10.723], [4.128, 8.732, 5.852], [7.008, 7.414, 7.402], [8.808, 6.131, 5.878], [6.715, 4.896, 8.166], [2.352, 7.602, 7.448], [7.73, 6.156, 16.738], [8.712, 0.802, 5.226], [8.624, 3.829, 15.451], [2.51, 1.845, 7.537], [9.035, 0.796, 9.757], [8.035, 8.555, 16.059], [8.301, 2.05, 12.373], [9.16, 1.003, 23.512], [3.83, 6.189, 19.388], [6.395, 8.205, 17.411], [10.19, 1.043, 19.836], [4.76, 0.994, 19.92], [9.13, 2.754, 21.558], [2.59, 4.535, 19.901], [0.8, 3.963, 16.069], [1.476, 7.989, 23.586], [5.047, 7.92, 19.969], [7.936, 4.786, 19.317], [5.17, 4.372, 19.599], [5.285, 4.491, 22.042], [9.164, 7.995, 23.522], [9.127, 9.742, 21.566], [2.612, 7.762, 19.335], [6.404, 2.745, 21.746], [3.914, 0.996, 23.524], [9.133, 6.253, 21.557], [2.109, 2.553, 18.342], [1.16, 6.248, 21.757], [3.736, 2.853, 19.447], [3.748, 9.362, 13.826], [10.35, 4.321, 19.972], [3.916, 7.986, 23.512], [7.874, 6.244, 23.138], [3.155, 4.083, 15.05], [10.54, 4.499, 22.044], [5.35, 8.01, 15.751], [0.409, 8.206, 13.678], [7.869, 2.749, 23.138], [3.881, 6.225, 21.564], [9.046, 9.865, 19.37], [3.782, 9.469, 19.462], [10.54, 7.994, 22.055], [3.875, 9.748, 21.568], [3.876, 2.736, 21.558], [3.914, 4.482, 23.518], [10.541, 0.997, 22.05], [1.474, 0.997, 23.581], [1.471, 4.497, 23.576], [7.872, 9.746, 23.146], [6.515, 4.634, 17.886], [5.203, 6.097, 14.117], [1.152, 2.747, 21.76], [2.625, 9.743, 23.156], [6.725, 7.992, 23.57], [1.154, 9.744, 21.772], [8.849, 2.741, 19.494], [9.124, 6.413, 19.475], [6.719, 4.496, 23.568], [2.352, 0.733, 12.655], [9.161, 4.503, 23.509], [1.198, 4.438, 18.379], [5.172, 8.012, 13.522], [6.864, 1.016, 15.604], [7.636, 1.005, 19.88], [2.624, 6.239, 23.149], [8.584, 0.059, 16.012], [10.596, 6.149, 18.205], [5.284, 0.996, 22.048], [10.159, 9.936, 17.486], [6.722, 1.002, 23.571], [2.33, 10.008, 18.217], [10.287, 8.203, 19.883], [5.292, 7.99, 22.046], [6.232, 1.017, 18.395], [6.4, 9.746, 21.762], [2.774, 5.586, 17.673], [2.624, 2.743, 23.147], [6.406, 6.241, 21.748], [5.31, 6.393, 17.87], [5.153, 9.72, 18.009], [6.836, 0.667, 13.388], [5.691, 4.27, 16.072], [4.746, 1.312, 13.78], [4.518, 2.519, 15.602], [7.613, -0.348, 17.823], [4.054, 6.128, 15.917], [9.023, 8.394, 12.662], [1.136, 8.072, 17.765], [7.896, 7.893, 18.962], [7.312, 2.731, 18.053], [2.208, 7.592, 15.778], [1.331, 0.976, 17.133], [7.052, 5.011, 14.406], [4.714, 2.301, 17.722], [10.258, 1.39, 13.174], [8.808, -0.135, 14.073], [10.074, 1.589, 15.635], [7.229, 4.431, 12.464], [2.73, 0.966, 15.334]]}, "notes_on_the_results": {"known_limit": "Where our DFT code holds a lanthanide's 4f shell in the core, it uses pslibrary's PAW files with an added f projector. That projector was set by agreement with VASP, so a repeat in VASP isn't wholly independent. "}, "run_times": ["melt and quench of 2 cells with the learned potential PET-MAD, 64 runs (164 atoms): 3,390 to 8,119 s each on 4 vCPUs (AMD EPYC).", "r²SCAN relaxation in our DFT code, 128 runs (164 atoms): 139 to 1,400 s each on 16 vCPUs (AMD EPYC, Intel Xeon).", "HSE06 single point in our DFT code, 4 runs (164 atoms): 642 to 1,086 s each on 16 vCPUs (AMD EPYC, Intel Xeon)."]}